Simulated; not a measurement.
{"formula": "Na2PtS2", "space_group": "Cmc2_1", "property": "orbital make-up of the electronic states", "method": {"name": "r²SCAN, with Löwdin's projections of the states", "program": "our DFT code", "known_error": "In our tests on 61 crystals, our DFT code and VASP agreed within 0.05 eV on a centre and 1 point on a share nine times in ten, but another choice of orbitals often changes a share by 10 to 60% of itself, and typically moves a centre by 0.1 eV, or by 0.3 for an early metal's d and 0.7 for a metal's p."}, "notes": ["Our DFT code projects the states on free atoms' orbitals, made orthogonal by Löwdin's method, and our own script averages over energy, so counts and shares are approximate.", "A shell's centre is the mean energy of the middle 80% of its filled states, over all its element's atoms, and its marks are the means around their 10% and 90% points. Its count includes its share of the bonds, so a formally empty shell has one too.", "Energies are from the valence-band top, and states are counted down to −12 eV, or −17 for S 3p. A shell may have gaps between its marks, so its centre is a mean and needn't be a level. Weight in a distant band can pull a mark far out, and the centre too.", "The shares of the highest filled and the lowest empty state are means over any states that are degenerate with them. Those within 0.3 eV can differ, since a flatter band nearby can outweigh that state.", "The rest of the states lies in shells that aren't named, such as most elements' outer s, or in no orbital, as between the atoms. Most metals' empty p shells aren't projected on, so their neighbours' counts and shares take in part of that weight.", "These states are calculated without spin–orbit coupling, which would split Pt 5d.", "The remaining notes are on the crystal's structure and ground state.", "The gap in r²SCAN is typically 20 to 30% too narrow, by our tests."], "structure": {"cell": {"a": 3.56, "b": 10.368, "c": 10.844}, "sites": [["Na", "4a", 0, 0.0676, 0], ["Na", "4a", 0, 0.3282, 0.2156], ["Pt", "4a", 0, 0.3647, 0.8772], ["S", "4a", 0, 0.0506, 0.2593], ["S", "4a", 0, 0.2198, 0.4955]], "relaxed_in": "r²SCAN", "starting_structure": "a calculated one from the Materials Project"}, "values": {"filled_shells": {"Pt 5d": {"electrons_per_atom": 8.7, "centre_eV": -2.82, "lower_mark_eV": -5.3, "upper_mark_eV": -0.8}, "S 3p": {"electrons_per_atom": 4.9, "centre_eV": -3.11, "lower_mark_eV": -5.6, "upper_mark_eV": -0.8}}, "shares_within_0.3_eV_of_the_valence_band_top_percent": {"S 3p": 53, "Pt 5d": 43, "the rest": 4}, "shares_within_0.3_eV_of_the_conduction_band_bottom_percent": {"S 3p": 39, "Pt 5d": 37, "the rest": 24}, "shares_of_the_highest_filled_state_percent": {"S 3p": 58, "Pt 5d": 40, "the rest": 2}, "shares_of_the_lowest_empty_state_percent": {"Pt 5d": 37, "S 3p": 34, "the rest": 29}}, "ground_state": {"method": "r²SCAN", "program": "our DFT code", "energy_above_hull_meV_per_atom": 0, "magnetic_order": "none"}, "run_times": {"this_property": ["Our DFT code, r²SCAN single point with density of states (10 atoms, 192 k-points, 1,445-point k-mesh for the density of states): 28 s on 16 vCPUs (AMD EPYC)."]}}